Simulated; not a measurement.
{"fragment": "Hf(N(CH3)2)2(NH3)Cp", "formula": "HfC9H20N3", "abbreviations": {"Cp": "cyclopentadienyl, C5H5"}, "face": "HfN(100)", "about": "Part of a network of reactions for the thermal atomic layer deposition of HfN on itself. The slab was cut from the crystal at rev-vdW-DF2's lattice (a = 4.529 Å), and is 6.9 Å thick, with its lowest 50% of atoms held and Hf and N outermost. In rev-vdW-DF2 it had the lowest surface energy of 6 endings with the film's own formula, of 6 low-index faces that aren't polar, each in its smallest cell. In rev-vdW-DF2's tests of this slab with Cl, CO and an adatom, a finer k-mesh than the energies' moved an energy of adsorption by up to 0.02 eV (1.1%), a wider cell (where the site was the same) by 0.01 eV (0.6%), and more held layers by 0.07 eV (3.0%), where the percentages are of those energies' mean size. Its low work function can bring the program's warning of density in the vacuum, but 7.5 Å more vacuum moved the energies of NH₃, NH₂ and Br by at most 0.001 eV (0.1% of their binding). Vibrations are taken on a rigid slab, so by the reduced mass the stretch of a bond to one of its N, other than H's, can be a quarter or more too low.", "method": "Plane-wave PAW DFT. rev-vdW-DF2 made the structures and vibrations, from starts that learned potentials proposed, and r²SCAN+rVV10, optB88-vdW and RPBE are single points on those structures. optB88-vdW is close kin to rev-vdW-DF2, so their agreement shows little, and RPBE has no dispersion, so it binds large fragments too weakly. A star marks what is adsorbed. Each fragment is alone in its cell on a clean face, where a film that grows is crowded and rough. Energies are electronic, with no zero-point energy unless they say so. The slab is Hf60N60, with its lowest 60 atoms held, in a cell of 1.54 nm² by 25 Å, with a dipole correction. Its k-mesh is 2×2 shifted for structures and 3×3 shifted for energies, which are extrapolated from a Gaussian smearing of 0.2 eV. Each energy had a search for lower electronic states. rev-vdW-DF2's also tested for a magnet, and the other methods have spin only where it found one. Free molecules and solids were relaxed in rev-vdW-DF2 too, in cells and meshes of their own, and each method has one cutoff for them and the slab. Atoms count as bonded within 1.22 times the sum of their covalent radii plus 0.1 Å, and hollows of different stacking aren't told apart. Wavenumbers are with the slab held still, so by the reduced mass the stretch of a bond to one of its atoms is too low, by up to about half where that atom is much the lighter.", "search": "The learned potential PET-MAD relaxed 112 starts, which were made by docking it at random sites. It then tried 96 changes to the lowest. Another learned potential relaxed 144 more starts. DFT relaxed 2 of the proposed structures.", "known_errors": ["Against 9 binding energies of H, O and small molecules on Ru, Rh and Ir, derived from measurements, the mean absolute error was 0.33 eV (29% of the mean size) in rev-vdW-DF2, 0.49 (43%) in r²SCAN+rVV10, 0.33 (29%) in optB88-vdW and 0.29 (25%) in RPBE. In rev-vdW-DF2, all of them were too strong. RPBE's error is mostly that of NH₃ and two alkanes, which it binds too weakly or not at all. In rev-vdW-DF2, 7 differences between them of over 0.2 eV (0.61 on average) were 25% off, and 100% had the right sign. So rev-vdW-DF2 missed our pass mark (0.2 eV and 25%, with differences under 50% off and 85% right in sign). Trends between faces are barely tested. No measured case had a halogen, a precursor or a large ligand, or was on Mo or a compound.", "In all 26 whole reactions that were checked against tabulated enthalpies (of metal halides, carbonyls and RuO₄), all four methods put the way from the gaseous precursor to the film too far uphill, by a mean 1.6 to 1.9 eV a molecule (47% to 57% of the mean size). Their spread doesn't show this error, and how it's shared among the steps is unknown.", "A random 75 early fragments were searched again, about three times as hard and from another seed. In rev-vdW-DF2 that found a state over 0.1 eV lower (3% of a mean formation energy) in 6 of them, by at most 0.8 eV. The larger ones among them had had about 50 to 65 starts on PET-MAD, where later ones have 112."], "first_starts_that_became_something_else_on_PET-MAD": {"Hf(N(CH3)2)2(Cp)* + NH3*": 28, "Hf(cyclo[CHCHCHCHCHNH2])(N(CH3)2)2* + H*": 1}, "formation_energy_eV": {"reaction": "Hf(solid) + 9 CH4(g) + 3 NH3(g) → Hf(N(CH3)2)2(NH3)(Cp)* + 12.5 H2(g)", "rev-vdW-DF2": 4.97, "r²SCAN+rVV10": 5.35, "optB88-vdW": 4.51, "RPBE": 9.83, "range": "5.32 eV, 86% of their mean size (0.84 eV without RPBE)", "signs": "agree"}, "in_rev-vdW-DF2": {"bonded": "Hf to 4 Hf and 1 N; N to 1 Hf (×2); C to 1 Hf (×2)", "bonds_to_the_slab_Å": {"Hf1–N(s)": [2.35], "Hf1–Hf(s)": [3.22, 3.22, 3.42, 3.42], "N6–Hf(s)": [2.3], "N15–Hf(s)": [2.3], "C22–Hf(s)": [2.59], "C24–Hf(s)": [2.6]}, "own_bonds_Å": {"Hf1–N6": 2.32, "C2–N6": 1.47, "N6–C7": 1.46, "Hf1–N15": 2.32, "C11–N15": 1.47, "N15–C16": 1.46, "Hf1–C20": 2.49, "Hf1–C22": 2.3, "C20–C22": 1.47, "Hf1–C24": 2.3, "C22–C24": 1.53, "Hf1–C26": 2.5, "C24–C26": 1.47, "Hf1–C28": 2.67, "C20–C28": 1.41, "C26–C28": 1.4, "Hf1–N30": 2.46}, "bader_charge_e": -0.81, "bader_charges_e": {"Hf1": 1.96, "C2": 0.29, "N6": -1.2, "C7": 0.33, "C11": 0.29, "N15": -1.2, "C16": 0.33, "C20": -0.19, "C22": -0.44, "C24": -0.43, "C26": -0.19, "C28": -0.08, "N30": -1.04}, "work_function_eV": {"clean": 2.87, "with_it": 2.16}, "d_band_centre_of_the_bonded_atoms_when_clean_eV": 1.44, "largest_move_of_a_slab_atom_Å": 0.15, "wavenumbers_cm-1": "64 67 76 109 114 117 143 147 158 186 190 200 211 226 236 242 251 251 258 268 272 289 346 362 364 380 384 423 437 476 483 511 529 538 554 669 688 721 733 814 843 859 898 901 916 974 1014 1017 1028 1045 1061 1062 1071 1091 1093 1108 1110 1135 1139 1157 1187 1190 1298 1360 1366 1388 1391 1393 1401 1403 1416 1423 1431 1432 1441 1452 1464 1597 1607 2701 2701 2761 2770 2833 2835 2841 2844 2861 2868 2966 2980 3015 3016 3074 3122 3127 3358 3471 3472", "poses_and_their_eV_above_it_on_the_structures_mesh": [["Hf to 4 Hf and 1 N; N to 1 Hf (×2); C to 1 Hf (×2)", 0.0], ["Hf to 4 Hf and 1 N; N to 1 Hf (×2); C to 1 Hf", 0.45]], "structure_Å": "Hf1 0.00 0.00 2.39; C2 -2.51 2.11 2.83; H3 -2.60 2.10 3.94; H4 -3.49 2.46 2.45; H5 -1.75 2.86 2.55; N6 -2.18 0.79 2.28; C7 -3.22 -0.12 2.77; H8 -3.07 -1.14 2.41; H9 -4.24 0.22 2.45; H10 -3.25 -0.13 3.89; C11 1.18 3.05 2.82; H12 1.87 3.83 2.43; H13 0.16 3.33 2.54; H14 1.27 3.10 3.93; N15 1.54 1.73 2.28; C16 2.89 1.45 2.77; H17 3.25 0.48 2.41; H18 2.93 1.46 3.88; H19 3.62 2.23 2.44; C20 1.54 -1.38 3.77; H21 2.52 -1.06 4.13; C22 1.28 -1.92 2.43; H23 2.00 -2.65 2.01; C24 -0.21 -2.29 2.43; H25 -0.49 -3.28 2.01; C26 -0.69 -1.96 3.78; H27 -1.70 -2.15 4.14; C28 0.39 -1.51 4.56; H29 0.31 -1.20 5.60; N30 -0.30 1.19 4.52; H31 -0.56 2.18 4.44; H32 -1.03 0.74 5.07; H33 0.56 1.15 5.07; Hf(s) -1.92 0.97 0.00; Hf(s) 1.23 1.76 0.00; Hf(s) -1.12 -2.18 0.00; Hf(s) 2.01 -1.39 0.00; N(s) 0.05 -0.19 0.05"}, "run_times": ["a search for a fragment's poses with the learned potential PET-MAD (153 atoms): 1,738 s on 16 vCPUs (AMD EPYC).", "relaxations with a learned potential, and not DFT (153 atoms): 36 s on one shared H100.", "rev-vdW-DF2 relaxation of a slab, 3 runs (120 to 153 atoms): 125 to 1,698 s each on 16 vCPUs (AMD EPYC, Intel Xeon).", "a run of the DFT code that needed more memory, 2 runs (120 to 153 atoms): 406 to 1,107 s each on 16 vCPUs (Intel Xeon).", "rev-vdW-DF2 single point on a slab, with a search for lower electronic states, 2 runs (120 to 153 atoms): 468 to 928 s each on 32 vCPUs (AMD EPYC).", "r²SCAN+rVV10 single point on a slab, with a search for lower electronic states, 2 runs (120 to 153 atoms): 899 to 1,812 s each on 16 vCPUs (Intel Xeon).", "optB88-vdW single point on a slab, with a search for lower electronic states, 2 runs (120 to 153 atoms): 214 to 219 s each on 16 vCPUs (AMD EPYC).", "RPBE single point on a slab, with a search for lower electronic states, 2 runs (120 to 153 atoms): 162 to 225 s each on 16 vCPUs (AMD EPYC, Intel Xeon).", "rev-vdW-DF2 single point on a slab, with a search for lower electronic states (120 atoms): 70 s on 16 vCPUs (AMD EPYC).", "rev-vdW-DF2 force constants of an adsorbate by finite differences in the DFT code, 6 runs (153 atoms): 1,732 to 2,375 s each on 16 vCPUs (AMD EPYC, Intel Xeon)."]}